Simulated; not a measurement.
{"material": "amorphous SiO₂/largely crystalline HfO₂ with an oxide layer of 50% La and 50% Na, at 10.9×10¹⁴ cations/cm²", "family": "thinner and thicker dipole layers between amorphous silica and largely crystalline hafnia", "design": {"dopant": "Na", "codopant": "La", "share": 50, "cations": 12}, "added_cations_1e14_per_cm2": {"La": 5.44, "Na": 5.44}, "method": "Learned potentials made this structure. NEP89 quenched the two films, and PET-MAD relaxed them, and then, with every mass set to 25 u, melted the middle of the stack at 5000 K, held it at 3200 K for 4.5 ps, cooled it to 1400 K in 9 ps and then to 100 K, and relaxed it. r²SCAN at 500 eV (PAW, Γ point, dipole correction) then relaxed it for up to 12 steps, towards 0.12 eV/Å. Atoms tagged 0 stayed where the potentials put them, and those tagged 2 moved as one body. The undoped stacks' and crystalline oxides' values were calculated beforehand in the DFT code, with the same PAW files. A threshold shift is the vacuum step of a blank, which is the same stack with a layer of HfO₂, less this stack's. The blank's layer has as many cations as this one. What HSE06 adds to the blank is taken from a blank with eight. No cell was tested for whether bonds still join the silica to the hafnia.", "check_against_measurements": "At this dose the method failed its check. With La, Al and Y, mean shifts from the blank were 0.37 V off, where predicting no shift gives 0.29, though the three came out in the measured order. From the stack with no layer, which wasn't the check's zero, they were 0.20 V off. The measured values were interpolated or scaled from other doses, and the other elements and quantities are unchecked at this one. Measured with La alone, in other stacks: −55 mV for each 10¹⁴/cm² (Suarez-Segovia et al., IEEE Electron Device Letters), and −0.35 V from a cap of unknown dose (Sato et al., VLSI Symposium 2008). No measured shift was compared for Na.", "limits": "There is no silicon channel, gate metal or fixed charge, and the layer was put at the interface by hand. The potentials have no explicit long-range electrostatics. PET-MAD's energies favour large dipoles more than r²SCAN's do, so it probably exaggerates differences between layers. The slab's free faces can set its gap. The melt's height is fixed by an assumed volume for each oxide, which the added thickness mostly repeats.", "note": "This is one small glass. Its step scatters from glass to glass by 0.6 to 1.2 V, depending on the layer, so only the mean of many is a prediction. A state's shares are as the DFT code divides it among the atoms, and another division would give other shares.", "zero_of_the_shifts": "The blank only adds HfO₂ to HfO₂, which should shift nothing, yet its vacuum step lies 0.41 ± 0.05 V from that of the stack with no layer, for an unknown cause. So the zero of these shifts is unsure by about that much, and those from the blank were mostly more negative than the measured ones.", "threshold_shift_of_all_cells_V": {"mean": -1.613, "standard_error": 0.081, "cells": 126, "mean_from_the_stack_with_no_layer": -1.198}, "r2SCAN": {"vacuum_step_hafnia_less_silica_eV": 0.601, "slab_gap_eV": 3.667, "highest_filled_state_shares": {"Si": 0.0, "O": 0.95, "Hf": 0.04, "Na": 0.0, "La": 0.0}, "lowest_empty_state_shares": {"Si": 0.3, "O": 0.66, "Hf": 0.0, "Na": 0.03, "La": 0.01}, "threshold_shift_V": -2.03, "largest_force_left_eV_per_angstrom": 0.162, "dopants": {"La": {"effective_coordination_number": 5.15, "oxygen_bond_angstrom": 2.397, "share_of_its_oxygens_on_Si": 0.42, "share_of_its_oxygens_on_Hf": 0.54}, "Na": {"effective_coordination_number": 4.55, "oxygen_bond_angstrom": 2.364, "share_of_its_oxygens_on_Si": 0.67, "share_of_its_oxygens_on_Hf": 0.33}}, "Si_O_Si_bridges": 42, "oxygens_on_one_Si": 12, "O_O_bonds": 0}, "structure_from_the_learned_potentials": {"cell_angstrom": [10.5, 10.5, 30.0], "elements": "Si Si O O O Si O Si Si O O Si O O Si O O O O O O Si O O Si Si Si Si O O O Si O O O O Si O Si O O O O O Si O O O Si O O Si O Si O O Si O O O Si O Si O O O O O Si O Si O O O O Hf O Hf O Hf O O Hf O Hf Hf O O Hf O O O Hf O Hf O Hf O O O Hf O Hf O Hf Hf O Hf O O O O O O O O O O O O Hf O O O O Hf Hf O O Hf O O O Hf Hf Hf O Hf O O Hf O O O Na O O O O O O La O La Na O La O La La Na Na O Na La O Na O", "tags": "011011000100011110110110101111011001110111111100100100111010000011000100212111112222122221121212211111221112212111212121221212121222212221112211111111111111111111111111", "positions_angstrom": [[5.265, 9.789, 6.312], [7.576, 5.737, 9.393], [0.057, 8.991, 14.979], [4.364, 3.748, 6.717], [8.637, 5.178, 10.498], [1.907, 5.376, 12.384], [2.082, 4.79, 7.368], [4.171, 7.804, 8.326], [0.012, 1.104, 7.039], [2.983, 9.392, 12.007], [4.382, 6.175, 8.045], [0.307, 8.926, 6.048], [2.952, 1.602, 7.522], [8.928, 0.348, 10.965], [8.824, 9.248, 11.194], [9.188, 2.929, 16.457], [7.302, 6.814, 12.958], [5.263, 8.869, 7.69], [9.87, 2.89, 11.027], [9.566, 8.903, 12.595], [6.665, 4.502, 8.838], [3.537, 7.96, 11.485], [1.789, 2.934, 9.248], [0.81, 10.486, 6.151], [0.077, 8.227, 16.536], [8.231, 9.89, 6.285], [9.391, 9.755, 14.052], [6.52, 7.465, 11.716], [3.131, 4.378, 12.364], [9.386, 9.038, 17.336], [0.596, 0.721, 8.538], [7.128, 5.61, 14.102], [0.709, 5.146, 11.257], [3.448, 6.298, 5.677], [4.139, 8.991, 5.386], [7.236, 8.919, 11.412], [3.533, 0.421, 11.485], [7.627, 2.174, 9.772], [2.056, 1.378, 8.856], [10.0, 0.728, 13.855], [9.299, 8.388, 9.887], [7.958, 9.738, 14.714], [6.615, 6.718, 10.266], [5.396, 2.1, 13.565], [10.079, 4.412, 10.433], [5.094, 0.351, 11.321], [1.498, 8.148, 5.257], [10.365, 4.466, 8.844], [8.571, 1.919, 11.074], [6.758, 9.815, 5.626], [2.825, 8.132, 7.467], [6.314, 3.143, 9.644], [8.307, 6.558, 8.137], [2.994, 7.885, 5.86], [3.903, 8.047, 9.882], [2.799, 0.575, 10.001], [6.242, 3.037, 12.64], [8.932, 0.849, 6.676], [1.133, 5.265, 13.798], [9.318, 9.075, 5.359], [3.603, 5.219, 6.937], [0.397, 2.699, 6.929], [4.455, 2.186, 7.324], [5.073, 0.924, 6.487], [5.762, 3.404, 11.116], [2.438, 6.892, 11.943], [5.297, 2.321, 8.723], [10.45, 8.149, 7.466], [1.056, 3.74, 8.038], [4.992, 7.67, 12.169], [9.045, 8.014, 8.296], [8.076, 9.159, 7.718], [2.189, 5.673, 24.683], [3.859, 9.901, 19.04], [9.185, 5.673, 24.68], [9.183, 8.573, 19.418], [7.436, 9.944, 19.081], [3.897, 5.929, 20.592], [0.229, 4.656, 18.979], [7.465, 0.721, 20.661], [9.178, 2.863, 24.739], [2.184, 0.422, 24.689], [0.436, 1.714, 24.317], [0.44, 0.461, 22.734], [9.203, 3.306, 19.446], [9.191, 9.552, 23.22], [9.19, 0.424, 24.691], [0.435, 3.187, 22.931], [3.937, 6.963, 24.316], [10.015, 6.779, 16.202], [5.668, 7.051, 20.79], [5.686, 8.113, 24.743], [7.427, 5.978, 20.588], [5.682, 0.422, 24.676], [2.068, 8.544, 19.28], [7.444, 0.455, 22.733], [2.188, 4.3, 23.212], [7.44, 4.608, 19.027], [2.227, 4.606, 20.919], [2.26, 1.832, 20.503], [5.805, 3.281, 19.455], [5.679, 9.805, 21.025], [9.182, 4.298, 23.214], [7.423, 5.709, 22.733], [0.437, 5.931, 20.574], [3.922, 0.705, 20.608], [2.841, 1.336, 12.613], [5.68, 4.302, 23.216], [2.189, 2.865, 24.74], [9.128, 9.821, 21.072], [2.187, 8.115, 24.742], [0.352, 7.358, 19.099], [2.246, 9.819, 21.059], [5.69, 1.851, 20.89], [7.441, 8.433, 22.931], [9.169, 4.55, 21.075], [5.682, 5.67, 24.694], [0.447, 9.851, 19.245], [3.925, 0.453, 22.728], [3.245, 4.702, 16.326], [5.687, 9.544, 23.212], [5.679, 2.863, 24.74], [2.182, 7.114, 20.763], [3.938, 8.429, 22.923], [7.416, 7.386, 18.97], [3.932, 1.713, 24.309], [4.75, 0.299, 17.249], [3.934, 3.177, 22.915], [5.72, 4.522, 21.084], [7.436, 6.962, 24.318], [0.44, 8.433, 22.921], [0.441, 5.71, 22.728], [7.429, 3.183, 22.921], [0.479, 0.779, 20.6], [0.44, 6.966, 24.311], [2.188, 9.551, 23.214], [3.941, 5.706, 22.732], [5.724, 8.557, 19.35], [7.509, 2.101, 19.035], [5.479, 8.854, 17.29], [7.432, 1.716, 24.312], [9.192, 8.113, 24.743], [4.326, 4.698, 18.936], [9.193, 1.872, 20.94], [7.462, 8.121, 16.274], [6.446, 6.147, 15.466], [3.524, 0.559, 15.822], [6.299, 1.174, 16.558], [8.589, 5.034, 14.338], [1.494, 2.335, 14.957], [1.619, 8.417, 17.077], [9.975, 3.13, 14.324], [3.911, 7.339, 18.969], [2.184, 3.3, 18.658], [6.144, 0.008, 13.42], [7.776, 2.368, 12.436], [8.403, 0.863, 16.965], [6.198, 4.483, 13.389], [1.896, 0.143, 14.358], [3.472, 3.262, 14.3], [6.244, 10.354, 9.562], [1.226, 5.51, 16.029], [0.166, 2.001, 18.901], [8.526, 5.173, 16.771], [4.594, 6.234, 16.977], [4.373, 1.911, 18.677], [9.944, 6.775, 13.815], [9.136, 7.064, 20.86]]}, "structure_after_r2SCAN": {"cell_angstrom": [10.5, 10.5, 30.0], "elements": "Si Si O O O Si O Si Si O O Si O O Si O O O O O O Si O O Si Si Si Si O O O Si O O O O Si O Si O O O O O Si O O O Si O O Si O Si O O Si O O O Si O Si O O O O O Si O Si O O O O Hf O Hf O Hf O O Hf O Hf Hf O O Hf O O O Hf O Hf O Hf O O O Hf O Hf O Hf Hf O Hf O O O O O O O O O O O O Hf O O O O Hf Hf O O Hf O O O Hf Hf Hf O Hf O O Hf O O O Na O O O O O O La O La Na O La O La La Na Na O Na La O Na O", "tags": "011011000100011110110110101111011001110111111100100100111010000011000100212111112222122221121212211111221112212111212121221212121222212221112211111111111111111111111111", "positions_angstrom": [[5.265, 9.789, 6.312], [7.567, 5.745, 9.379], [0.521, 8.789, 14.543], [4.364, 3.748, 6.717], [8.621, 5.183, 10.486], [2.066, 5.323, 12.158], [2.082, 4.79, 7.368], [4.171, 7.804, 8.326], [0.012, 1.104, 7.039], [3.074, 9.402, 12.001], [4.382, 6.175, 8.045], [0.307, 8.926, 6.048], [2.952, 1.602, 7.522], [9.055, 0.372, 10.798], [8.93, 9.29, 11.096], [9.714, 3.055, 16.481], [7.511, 6.805, 12.793], [5.263, 8.869, 7.69], [9.946, 2.93, 10.986], [9.852, 8.957, 12.358], [6.665, 4.502, 8.838], [3.635, 7.975, 11.496], [1.794, 2.934, 9.237], [0.81, 10.486, 6.151], [0.638, 8.064, 16.101], [8.231, 9.89, 6.285], [9.764, 9.65, 13.867], [6.63, 7.517, 11.665], [3.26, 4.359, 11.833], [10.061, 8.972, 16.932], [0.596, 0.721, 8.538], [7.498, 5.536, 13.868], [0.672, 5.287, 11.242], [3.448, 6.298, 5.677], [4.139, 8.991, 5.386], [7.348, 8.974, 11.373], [3.59, 0.431, 11.45], [7.718, 2.2, 9.672], [2.056, 1.378, 8.856], [10.274, 0.687, 13.982], [9.363, 8.361, 9.842], [8.354, 9.496, 14.539], [6.632, 6.784, 10.204], [5.534, 2.128, 13.539], [10.08, 4.468, 10.429], [5.146, 0.375, 11.268], [1.498, 8.148, 5.257], [10.365, 4.466, 8.844], [8.671, 1.924, 10.969], [6.758, 9.815, 5.626], [2.825, 8.132, 7.467], [6.364, 3.118, 9.608], [8.307, 6.558, 8.137], [2.994, 7.885, 5.86], [3.94, 8.05, 9.882], [2.812, 0.565, 9.982], [6.426, 2.986, 12.589], [8.932, 0.849, 6.676], [1.525, 4.984, 13.664], [9.318, 9.075, 5.359], [3.603, 5.219, 6.937], [0.397, 2.699, 6.929], [4.455, 2.186, 7.324], [5.073, 0.924, 6.487], [5.873, 3.337, 11.095], [2.534, 6.904, 11.96], [5.297, 2.321, 8.723], [10.45, 8.149, 7.466], [1.056, 3.74, 8.038], [5.105, 7.69, 12.164], [9.045, 8.014, 8.296], [8.076, 9.159, 7.718], [2.876, 5.548, 24.18], [4.5, 9.784, 18.568], [9.871, 5.548, 24.177], [9.89, 8.449, 18.998], [8.124, 9.834, 18.609], [4.571, 5.778, 20.109], [0.957, 4.556, 18.406], [8.142, 0.642, 20.174], [9.864, 2.738, 24.236], [2.87, 0.297, 24.186], [1.122, 1.589, 23.814], [1.126, 0.336, 22.231], [9.903, 3.191, 18.759], [9.878, 9.427, 22.717], [9.876, 0.299, 24.188], [1.122, 3.062, 22.428], [4.623, 6.837, 23.812], [10.422, 6.665, 15.839], [6.359, 6.909, 20.309], [6.373, 7.987, 24.24], [8.138, 5.834, 20.105], [6.369, 0.297, 24.173], [2.758, 8.431, 18.916], [8.131, 0.33, 22.23], [2.874, 4.175, 22.709], [8.077, 4.493, 18.551], [2.905, 4.482, 20.427], [2.945, 1.705, 20.019], [6.455, 3.184, 18.945], [6.357, 9.69, 20.533], [9.869, 4.173, 22.711], [8.109, 5.584, 22.23], [1.123, 5.767, 20.073], [4.598, 0.602, 20.129], [2.889, 1.356, 12.567], [6.366, 4.177, 22.713], [2.876, 2.74, 24.237], [9.809, 9.723, 20.592], [2.873, 7.99, 24.238], [1.061, 7.233, 18.614], [2.943, 9.688, 20.589], [6.344, 1.744, 20.382], [8.128, 8.308, 22.428], [9.875, 4.424, 20.508], [6.369, 5.545, 24.191], [1.151, 9.727, 18.791], [4.611, 0.328, 22.225], [3.608, 4.636, 15.981], [6.374, 9.419, 22.709], [6.366, 2.738, 24.237], [2.855, 6.988, 20.335], [4.624, 8.304, 22.42], [8.137, 7.271, 18.515], [4.618, 1.588, 23.806], [5.416, 0.105, 16.8], [4.62, 3.052, 22.412], [6.378, 4.395, 20.586], [8.123, 6.837, 23.814], [1.126, 8.308, 22.418], [1.128, 5.585, 22.225], [8.116, 3.058, 22.418], [1.147, 0.699, 20.1], [1.126, 6.841, 23.808], [2.875, 9.426, 22.711], [4.628, 5.581, 22.229], [6.424, 8.41, 18.928], [8.128, 1.974, 18.529], [6.16, 8.71, 16.886], [8.119, 1.591, 23.808], [9.878, 7.987, 24.24], [4.986, 4.602, 18.417], [9.867, 1.77, 20.347], [8.112, 7.908, 16.08], [6.982, 6.042, 15.308], [4.32, -0.03, 15.257], [6.916, 1.023, 16.021], [8.96, 4.91, 13.909], [1.96, 2.237, 15.167], [2.222, 8.242, 16.473], [10.427, 3.101, 14.332], [4.563, 7.239, 18.537], [2.892, 3.138, 18.085], [6.29, 0.048, 13.724], [7.896, 2.247, 12.359], [8.96, 0.686, 16.606], [6.436, 4.472, 13.256], [2.28, 0.051, 14.446], [3.603, 3.363, 13.943], [6.297, 10.336, 9.559], [1.506, 5.309, 16.199], [0.888, 1.852, 18.363], [8.824, 5.229, 16.534], [4.927, 6.294, 16.459], [5.029, 1.79, 18.135], [10.365, 6.666, 13.501], [9.845, 6.944, 20.398]]}, "run_times": ["melt and quench of 2 cells with the learned potential PET-MAD, 64 runs (168 atoms): 3,001 to 10,819 s each on 4 vCPUs (AMD EPYC, Intel Xeon).", "r²SCAN relaxation, 126 runs (168 atoms): 140 to 1,086 s each on 16 vCPUs (AMD EPYC, Intel Xeon).", "HSE06 single point, 4 runs (168 atoms): 629 to 934 s each on 16 vCPUs (AMD EPYC, Intel Xeon)."]}